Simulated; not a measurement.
{"series": "Core levels after adsorption of TiF4 on hydroxylated crystalline oxides", "what_changes": "the oxide", "about": "These values are gathered from the members' own records, and the series may have further members that aren't given here. A pair of members is compared in the methods that have both. The methods disagree on it if two put it in opposite orders, each by more than any stated margin, and it's otherwise too close to tell if one is within that margin. Signs are counted likewise. A percentage is null where the mean size is within the margin. Agreement between methods doesn't show that they're right.", "quantities": [{"quantity": "F 1s binding energy from the clean face's vacuum level, in eV", "methods_and_checks": ["Plane-wave PAW DFT in VASP 6.6.1, as the difference of total energies with and without a core hole, corrected on a surface for the hole's periodic images. Each functional takes the same structure, which r²SCAN+rVV10 in our DFT code relaxed, mostly from a learned potential's proposal. Each element's binding energies are tied to one measured line, so the functionals' agreement on their size shows little, and it's their changes between members that test them. The runs have a frozen core, and on our test molecules r²SCAN's 2p shifts of Al, Si, P and S were on average 6 to 7% larger than all-electron PySCF's, by up to 0.6 eV, and some metals' were off by as large a share or more. A small shift whose initial- and final-state parts nearly cancel can be off by a larger one. A member with unlike atoms of an element gives the sort that its note names. Unless the quantity names an element, that atom can be of another element from one member to the next, as the one that binds comes first. Outside metals each face has its own zero, its vacuum level, so a change of binding energy between faces includes that of their potentials, and spectra wouldn't show it as it stands. Members can differ in their site and coverage, and their own records have the known errors."], "members": [{"member": "hydroxylated α-Al₂O₃(0001), with 15.3 bridging OH per nm²", "note": "1s of F in TiF4, bonded to Ti; the mean of 2 at 689.10 and 2 at 689.48 in r²SCAN; its own record has a doubt; its sort is unchecked against measurements", "r²SCAN": 689.29, "HSE06": 689.29, "PBEsol": 689.27}, {"member": "α-cristobalite SiO₂(101) with 4.9 single silanols per nm²", "note": "1s of F in TiF4, bonded to Ti; its sort is unchecked against measurements", "r²SCAN": 690.93, "HSE06": 690.92, "PBEsol": 690.9}, {"member": "hydroxylated monoclinic HfO₂(-111), with 2.3 terminal OH and 2.3 bridging OH per nm²", "note": "1s of F in TiF4, bonded to Ti, and to Hf of the surface; its sort is unchecked against measurements", "r²SCAN": 690.46, "HSE06": 690.47, "PBEsol": 690.39}], "agreement": {"margin": 0.1, "all methods": {"on_each_member's_sign": {"agree": 3, "disagree": 0}, "on_each_pair's_order": {"agree": 3, "disagree": 0}}, "HSE06 against r²SCAN": {"on_each_member's_sign": {"agree": 3, "disagree": 0}, "on_each_pair's_order": {"agree": 3, "disagree": 0}, "mean_difference": 0.0, "mean_absolute_difference_as_percent_of_the_mean_size": 0.0, "mean_absolute_difference_in_changes_between_members_as_percent_of_their_mean_size": 1.2}, "PBEsol against r²SCAN": {"on_each_member's_sign": {"agree": 3, "disagree": 0}, "on_each_pair's_order": {"agree": 3, "disagree": 0}, "mean_difference": -0.04, "mean_absolute_difference_as_percent_of_the_mean_size": 0.0, "mean_absolute_difference_in_changes_between_members_as_percent_of_their_mean_size": 3.0}}}, {"quantity": "shift from free TiF4's F bonded to Ti, in eV", "methods_and_checks": ["Plane-wave PAW DFT in VASP 6.6.1, as the difference of total energies with and without a core hole, corrected on a surface for the hole's periodic images. Each functional takes the same structure, which r²SCAN+rVV10 in our DFT code relaxed, mostly from a learned potential's proposal. Each element's binding energies are tied to one measured line, so the functionals' agreement on their size shows little, and it's their changes between members that test them. The runs have a frozen core, and on our test molecules r²SCAN's 2p shifts of Al, Si, P and S were on average 6 to 7% larger than all-electron PySCF's, by up to 0.6 eV, and some metals' were off by as large a share or more. A small shift whose initial- and final-state parts nearly cancel can be off by a larger one. A member with unlike atoms of an element gives the sort that its note names. Unless the quantity names an element, that atom can be of another element from one member to the next, as the one that binds comes first. Outside metals each face has its own zero, its vacuum level, so a change of binding energy between faces includes that of their potentials, and spectra wouldn't show it as it stands. Members can differ in their site and coverage, and their own records have the known errors."], "members": [{"member": "hydroxylated α-Al₂O₃(0001), with 15.3 bridging OH per nm²", "note": "1s of F in TiF4, bonded to Ti; the mean of 2 at -3.72 and 2 at -3.34 in r²SCAN; counted from free TiF4's F bonded to Ti; its own record has a doubt; its sort is unchecked against measurements", "r²SCAN": -3.53, "HSE06": -3.56, "PBEsol": -3.54}, {"member": "α-cristobalite SiO₂(101) with 4.9 single silanols per nm²", "note": "1s of F in TiF4, bonded to Ti; counted from free TiF4's F bonded to Ti; its sort is unchecked against measurements", "r²SCAN": -1.89, "HSE06": -1.94, "PBEsol": -1.91}, {"member": "hydroxylated monoclinic HfO₂(-111), with 2.3 terminal OH and 2.3 bridging OH per nm²", "note": "1s of F in TiF4, bonded to Ti, and to Hf of the surface; counted from free TiF4's F bonded to Ti; its sort is unchecked against measurements", "r²SCAN": -2.36, "HSE06": -2.38, "PBEsol": -2.42}], "agreement": {"margin": 0.1, "all methods": {"on_each_member's_sign": {"agree": 3, "disagree": 0}, "on_each_pair's_order": {"agree": 3, "disagree": 0}}, "HSE06 against r²SCAN": {"on_each_member's_sign": {"agree": 3, "disagree": 0}, "on_each_pair's_order": {"agree": 3, "disagree": 0}, "mean_difference": -0.0333, "mean_absolute_difference_as_percent_of_the_mean_size": 1.3, "mean_absolute_difference_in_changes_between_members_as_percent_of_their_mean_size": 1.8}, "PBEsol against r²SCAN": {"on_each_member's_sign": {"agree": 3, "disagree": 0}, "on_each_pair's_order": {"agree": 3, "disagree": 0}, "mean_difference": -0.03, "mean_absolute_difference_as_percent_of_the_mean_size": 1.2, "mean_absolute_difference_in_changes_between_members_as_percent_of_their_mean_size": 3.0}}}, {"quantity": "shift from the substrate's own line, of a surface atom that the species has changed, in eV", "methods_and_checks": ["Plane-wave PAW DFT in VASP 6.6.1, as the difference of total energies with and without a core hole, corrected on a surface for the hole's periodic images. Each functional takes the same structure, which r²SCAN+rVV10 in our DFT code relaxed, mostly from a learned potential's proposal. Each element's binding energies are tied to one measured line, so the functionals' agreement on their size shows little, and it's their changes between members that test them. The runs have a frozen core, and on our test molecules r²SCAN's 2p shifts of Al, Si, P and S were on average 6 to 7% larger than all-electron PySCF's, by up to 0.6 eV, and some metals' were off by as large a share or more. A small shift whose initial- and final-state parts nearly cancel can be off by a larger one. A member with unlike atoms of an element gives the sort that its note names. Unless the quantity names an element, that atom can be of another element from one member to the next, as the one that binds comes first. Outside metals each face has its own zero, its vacuum level, so a change of binding energy between faces includes that of their potentials, and spectra wouldn't show it as it stands. Members can differ in their site and coverage, and their own records have the known errors."], "members": [{"member": "hydroxylated α-Al₂O₃(0001), with 15.3 bridging OH per nm²", "note": "1s of surface O bonded to H and Al, and to Ti of the species; its own record has a doubt; its sort is unchecked against measurements", "r²SCAN": 2.35, "HSE06": 2.43, "PBEsol": 2.19}, {"member": "α-cristobalite SiO₂(101) with 4.9 single silanols per nm²", "note": "1s of surface O bonded to H and Si, and to Ti of the species; its sort is unchecked against measurements", "r²SCAN": 1.51, "HSE06": 1.55, "PBEsol": 1.45}, {"member": "hydroxylated monoclinic HfO₂(-111), with 2.3 terminal OH and 2.3 bridging OH per nm²", "note": "4f7/2 of surface Hf bonded to 6 O, and to F of the species; its sort is unchecked against measurements", "r²SCAN": 0.2, "HSE06": 0.22, "PBEsol": 0.19}], "agreement": {"margin": 0.1, "all methods": {"on_each_member's_sign": {"agree": 3, "disagree": 0}, "on_each_pair's_order": {"agree": 3, "disagree": 0}}, "HSE06 against r²SCAN": {"on_each_member's_sign": {"agree": 3, "disagree": 0}, "on_each_pair's_order": {"agree": 3, "disagree": 0}, "mean_difference": 0.0467, "mean_absolute_difference_as_percent_of_the_mean_size": 3.4, "mean_absolute_difference_in_changes_between_members_as_percent_of_their_mean_size": 2.8}, "PBEsol against r²SCAN": {"on_each_member's_sign": {"agree": 3, "disagree": 0}, "on_each_pair's_order": {"agree": 3, "disagree": 0}, "mean_difference": -0.0767, "mean_absolute_difference_as_percent_of_the_mean_size": 5.7, "mean_absolute_difference_in_changes_between_members_as_percent_of_their_mean_size": 7.0}}}, {"quantity": "Ti 2p3/2 binding energy from the clean face's vacuum level, in eV", "methods_and_checks": ["Plane-wave PAW DFT in VASP 6.6.1, as the difference of total energies with and without a core hole, corrected on a surface for the hole's periodic images. Each functional takes the same structure, which r²SCAN+rVV10 in our DFT code relaxed, mostly from a learned potential's proposal. Each element's binding energies are tied to one measured line, so the functionals' agreement on their size shows little, and it's their changes between members that test them. The runs have a frozen core, and on our test molecules r²SCAN's 2p shifts of Al, Si, P and S were on average 6 to 7% larger than all-electron PySCF's, by up to 0.6 eV, and some metals' were off by as large a share or more. A small shift whose initial- and final-state parts nearly cancel can be off by a larger one. A member with unlike atoms of an element gives the sort that its note names. Unless the quantity names an element, that atom can be of another element from one member to the next, as the one that binds comes first. Outside metals each face has its own zero, its vacuum level, so a change of binding energy between faces includes that of their potentials, and spectra wouldn't show it as it stands. Members can differ in their site and coverage, and their own records have the known errors."], "members": [{"member": "α-cristobalite SiO₂(101) with 4.9 single silanols per nm²", "note": "2p3/2 of Ti in TiF4, bonded to 4 F, and to 2 O of the surface; its own record has a doubt; its sort is unchecked against measurements. Its energy was slow to settle, probably as electrons drifted into a level that the hole pulls down, so every functional's value may include some or all of that transfer. Its values, but for PBEsol's, are from a second start, which stops sooner, with less transfer of electrons, and where a transfer is real the first may be the better.", "HSE06": 466.26, "PBEsol": 465.39}, {"member": "hydroxylated monoclinic HfO₂(-111), with 2.3 terminal OH and 2.3 bridging OH per nm²", "note": "2p3/2 of Ti in TiF4, bonded to 4 F, and to 2 O of the surface; its own record has a doubt; its sort is unchecked against measurements. Its energy was slow to settle, probably as electrons drifted into a level that the hole pulls down, so every functional's value may include some or all of that transfer. Its values, but for PBEsol's, are from a second start, which stops sooner, with less transfer of electrons, and where a transfer is real the first may be the better.", "r²SCAN": 464.24, "HSE06": 464.66, "PBEsol": 463.76}]}, {"quantity": "shift from free TiF4's Ti bonded to 4 F, in eV", "methods_and_checks": ["Plane-wave PAW DFT in VASP 6.6.1, as the difference of total energies with and without a core hole, corrected on a surface for the hole's periodic images. Each functional takes the same structure, which r²SCAN+rVV10 in our DFT code relaxed, mostly from a learned potential's proposal. Each element's binding energies are tied to one measured line, so the functionals' agreement on their size shows little, and it's their changes between members that test them. The runs have a frozen core, and on our test molecules r²SCAN's 2p shifts of Al, Si, P and S were on average 6 to 7% larger than all-electron PySCF's, by up to 0.6 eV, and some metals' were off by as large a share or more. A small shift whose initial- and final-state parts nearly cancel can be off by a larger one. A member with unlike atoms of an element gives the sort that its note names. Unless the quantity names an element, that atom can be of another element from one member to the next, as the one that binds comes first. Outside metals each face has its own zero, its vacuum level, so a change of binding energy between faces includes that of their potentials, and spectra wouldn't show it as it stands. Members can differ in their site and coverage, and their own records have the known errors."], "members": [{"member": "α-cristobalite SiO₂(101) with 4.9 single silanols per nm²", "note": "2p3/2 of Ti in TiF4, bonded to 4 F, and to 2 O of the surface; counted from free TiF4's Ti bonded to 4 F; its own record has a doubt; its sort is unchecked against measurements. Its energy was slow to settle, probably as electrons drifted into a level that the hole pulls down, so every functional's value may include some or all of that transfer. Its values, but for PBEsol's, are from a second start, which stops sooner, with less transfer of electrons, and where a transfer is real the first may be the better.", "HSE06": -1.38, "PBEsol": -1.55}, {"member": "hydroxylated monoclinic HfO₂(-111), with 2.3 terminal OH and 2.3 bridging OH per nm²", "note": "2p3/2 of Ti in TiF4, bonded to 4 F, and to 2 O of the surface; counted from free TiF4's Ti bonded to 4 F; its own record has a doubt; its sort is unchecked against measurements. Its energy was slow to settle, probably as electrons drifted into a level that the hole pulls down, so every functional's value may include some or all of that transfer. Its values, but for PBEsol's, are from a second start, which stops sooner, with less transfer of electrons, and where a transfer is real the first may be the better.", "r²SCAN": -3.13, "HSE06": -2.98, "PBEsol": -3.18}]}]}